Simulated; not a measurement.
{"formula": "Pd2Cu2Zn7", "space_group": "Imm2", "property": "plasma frequency and Fermi velocity", "method": {"name": "r²SCAN", "program": "The DFT code and BoltzTraP2 26.3.1", "known_error": "In our tests on 28 metals, its plasma frequencies missed the measured ones by 13% in the median and were mostly too high, most of all in the magnets Fe and FeSn, at 1.7 and 2.6 times the measured."}, "notes": ["BoltzTraP2 interpolated the bands from 1513 irreducible k-points. The sums over the Fermi surface are at 300 K, without spin–orbit coupling. The plasma frequency is Drude's, unscreened. All electrons are taken to have one mean free path λ, which isn't calculated. Correlations that make electrons heavier are left out."], "values": {"plasma_frequency_eV": 6.88, "rms_fermi_velocity_1e5_m_per_s": 9.53, "resistivity_times_mean_free_path_1e-16_ohm_m2": 10.4, "lowest_plasma_frequency_eV": 6.35, "highest_plasma_frequency_eV": 7.74, "resistivity_times_mean_free_path_along_best_axis_1e-16_ohm_m2": 8.6, "resistivity_times_mean_free_path_along_worst_axis_1e-16_ohm_m2": 11.7}, "structure": {"cell": {"a": 4.155, "b": 10.843, "c": 6.779}, "sites": [["Pd", "4d", 0, 0.2224, 0], ["Cu", "2a", 0, 0, 0.2538], ["Cu", "2b", 0, 0.5, 0.0053], ["Zn", "2a", 0, 0, 0.8875], ["Zn", "4d", 0, 0.1348, 0.5536], ["Zn", "4d", 0, 0.357, 0.3078], ["Zn", "4d", 0, 0.37, 0.6968]], "relaxed_in": "r²SCAN", "starting_structure": "a calculated one from the Alexandria database"}, "ground_state": {"method": "r²SCAN", "program": "dft", "energy_above_hull_meV_per_atom": 58, "magnetic_order": "none"}, "notes_on_the_results": {"notes": ["The plasma frequency is 7.74 eV along a, 6.47 along c and 6.35 along b, with a root mean square of 6.88. On their own k-mesh, these sums have 0.28 states per eV and atom at the Fermi level.", "The resistivity times λ is 8.60 × 10⁻¹⁶ Ω m² along a, 11.4 along c and 11.7 along b, with a harmonic mean of 10.4."]}, "run_times": {"this_property": ["r²SCAN single point with band energies, 8 runs (11 atoms, 300 k-points): from 15 s (bands at 98 k-points) to 53 s (bands at 756 k-points) on 16 vCPUs, summing to 4.4 min.", "BoltzTraP2, band interpolation and Boltzmann transport, 4 runs (11 atoms, 6 bands): from 12 s (98 irreducible k-points) to 21 s (1,513 irreducible k-points) on 4 vCPUs (AMD EPYC), summing to 58 s.", "Together these used 75 vCPU-minutes."]}}